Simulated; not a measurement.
{"formula": "Ni2Cu3Zn3", "space_group": "P-62m", "property": "Bader charges", "method": {"name": "r²SCAN, with Bader's analysis of the density", "program": "our DFT code", "known_error": "In our tests on over 100 crystals, our DFT code's and VASP's mean charges of an element differed by 0.01 e in the median, and by about 0.3 e at most, in perchlorates, where our DFT code's match a calculation with all the electrons."}, "notes": ["A Bader charge is not an oxidation state: in a salt it's usually smaller, and in an alloy it also counts how the atoms share the space.", "Our own script averages the atoms' charges, and gives any maximum of the density on a bond between two like atoms of a non-metal or metalloid to those atoms.", "Electrons between the atoms, as in an electride, count as an atom's unless the density has a maximum there."], "caution": "The crystal's structure or ground state is in some doubt; see the notes after the results.", "structure": {"cell": {"a": 6.568, "c": 2.597}, "sites": [["Ni", "2c", "1/3", "2/3", 0], ["Cu", "3f", 0.2337, 0, 0], ["Zn", "3g", 0.6107, 0, 0.5]], "relaxed_in": "r²SCAN", "starting_structure": "a calculated one from the Alexandria database"}, "values": {"mean_charges_e": {"Ni": -0.3, "Cu": -0.01, "Zn": 0.21}, "mean_basin_volumes_Å3": {"Ni": 12.0, "Cu": 12.8, "Zn": 11.5}}, "ground_state": {"method": "r²SCAN", "program": "our DFT code", "energy_above_hull_meV_per_atom": 100, "magnetic_order": "none"}, "notes_on_the_results": {"notes": ["The remaining notes are on the crystal's structure and ground state.", "Another structure of this formula, one from Alexandria in space group Pmmm, lies 76 meV per atom below the crystal."]}, "run_times": {"this_property": ["Our DFT code, r²SCAN single point with Bader charges (8 atoms, 1,216 k-points): 46 s on 4 vCPUs (Intel Xeon)."]}}